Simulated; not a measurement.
{"formula": "Y2BiTeO8", "space_group": "Cmmm", "property": "plasma frequency and Fermi velocity", "method": {"name": "r²SCAN", "program": "The DFT code and BoltzTraP2 26.3.1", "known_error": "In our tests on 28 metals, its plasma frequencies missed the measured ones by 13% in the median and were mostly too high, most of all in the magnets Fe and FeSn, at 1.7 and 2.6 times the measured."}, "notes": ["BoltzTraP2 interpolated the bands from 555 irreducible k-points. The sums over the Fermi surface are at 300 K, without spin–orbit coupling. The plasma frequency is Drude's, unscreened. All electrons are taken to have one mean free path λ, which isn't calculated. Correlations that make electrons heavier are left out.", "The remaining notes are on the crystal's structure and ground state.", "By the formula's charges, its Bi or Te has a partly filled s shell, so in the real crystal those ions may split into two valences and open a gap. In our tests BaBiO₃, SrBiO₃ and BiO₂ were metals with one Bi site, but had gaps in lower forms with two."], "values": {"plasma_frequency_eV": 2.34, "rms_fermi_velocity_1e5_m_per_s": 4.65, "resistivity_times_mean_free_path_1e-16_ohm_m2": 43.3, "lowest_plasma_frequency_eV": 0.31, "highest_plasma_frequency_eV": 3.7, "resistivity_times_mean_free_path_along_best_axis_1e-16_ohm_m2": 17.3, "resistivity_times_mean_free_path_along_worst_axis_1e-16_ohm_m2": null}, "structure": {"cell": {"a": 6.91, "b": 7.159, "c": 6.846}, "sites": [["Y", "4k", 0, 0, 0.2587], ["Bi", "2b", 0.5, 0, 0], ["Te", "2c", 0.5, 0, 0.5], ["O", "4g", 0.1915, 0, 0], ["O", "4h", 0.2228, 0, 0.5], ["O", "8n", 0, 0.3183, 0.2866]], "relaxed_in": "r²SCAN", "starting_structure": "a calculated one from the Alexandria database"}, "ground_state": {"method": "r²SCAN", "program": "dft", "energy_above_hull_meV_per_atom": 114, "magnetic_order": "none"}, "notes_on_the_results": {"notes": ["The plasma frequency is 3.70 eV along a, 1.61 along c and 0.31 along b, with a root mean square of 2.34. On their own k-mesh, these sums have 0.14 states per eV and atom at the Fermi level.", "The resistivity times λ is 17.3 × 10⁻¹⁶ Ω m² along a, 89.0 along c and 2400 along b, with a harmonic mean of 43.3. A product of over 999 isn't given as a value, since it is only rough, and the k-mesh's noise can make it far too low.", "The remaining notes are on the crystal's structure and ground state.", "The ground state's Fermi level lies about 0.6 eV below a gap of about 2.2 eV, with 1 hole between them for every 12 atoms."]}, "run_times": {"this_property": ["r²SCAN single point with band energies, 5 runs (12 atoms, 256 k-points): from 14 s (bands at 320 k-points) to 20 s (bands at 555 k-points) on 16 vCPUs (Intel Xeon), summing to 80 s.", "BoltzTraP2, band interpolation and Boltzmann transport, 3 runs (12 atoms, 1 band): from 2 s (93 irreducible k-points) to 3 s (555 irreducible k-points) on 4 vCPUs (AMD EPYC), summing to 7 s.", "Together these used 22 vCPU-minutes."]}}